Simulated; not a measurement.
{"material": "amorphous Hf₃₉Al₃₈Zr₂₃ oxide", "family": "amorphous high-κ oxides", "design": {"base": "Hf", "second": "Zr", "second_percent": 23, "third": "Al", "third_percent": 38, "fourth": null, "fourth_percent": 0, "nitrogen": 0}, "nominal_atomic_percent": {"Al": 13.52, "Hf": 13.88, "O": 64.41, "Zr": 8.19}, "method": "One cell of this glass, which learned potentials quenched from the melt and DFT then relaxed. One cell's values scatter about the glass's. Springs kept the hot anions from pairing. So fast a quench leaves more disorder than a real glass has, and the composition may really crystallise or unmix. VASP then calculated the cells in r²SCAN+rVV10 at one k-point, without spin. A cell counts as relaxed if no force is over 0.15 eV/Å. A learned potential proposes how the ions follow a strain or a field, and directions in which it slides are pinned. That can leave one cell's modulus a fifth too high. The moduli are Voigt's averages, an upper bound. Neighbours are counted within 1.32 times the cation's usual distance to its three nearest anions, and their means are over the cations. The mean bond length averages each kind of bond's median. The formation energy is from the elements' crystals and molecules, whose runs had their own cutoff and k-meshes, with no correction. The electrons' responses are plain r²SCAN's. The spectrum is of independent electrons on a finer mesh, with the empty bands raised by HSE06's shift. Tauc's line is fitted where α is 30,000 to 200,000 per cm, and no gap is given where it ends well below the cells' lowest transitions. The index is at 633 nm, from ε∞ in a finite field, with that spectrum's dispersion.", "check_against_measurements": {"summary": "Against measurements on dense films and bulk glasses of oxides and oxynitrides, this method's mean error, and its root-mean-square error in a change, were: density 1% low and 5% (45 cases); Young's modulus 18% low and 21% (29 cases); index 1% high and 3% (34 cases); dielectric constant κ 3% low and 37% (76 cases); Tauc gap 13% low and 23% (31 cases, and 1 with no value). Over amorphous materials of all sorts, they were 1% high and 2% for 50 bond lengths, and 1% high and 13% for 53 coordination numbers. No formation energy or thermal conductivity was compared.", "properties": {"density": {"bar": "met", "least_change_taken_as_resolved": "12%"}, "Young's modulus": {"bar": "missed, with an error in a change of 21% (23% among films), against a bar of 11% and 64% for predicting no change", "least_change_taken_as_resolved": "26%"}, "refractive index": {"bar": "missed, with an error in a change of 4.1% among films, against a bar of 3.5% and 19% for predicting no change", "least_change_taken_as_resolved": "7%"}, "dielectric constant κ": {"bar": "missed, with an error in a change of 37% (45% among films), against a bar of 15% and 90% for predicting no change", "least_change_taken_as_resolved": "57%"}, "Tauc gap": {"bar": "missed, with an error in a change of 23%, against a bar of 9% and 39% for predicting no change", "least_change_taken_as_resolved": "26%"}, "mean bond length": {"bar": "missed, with an error in a change of 2.7% among films, against a bar of 2% and 22% for predicting no change", "least_change_taken_as_resolved": "4%"}, "mean coordination number": {"bar": "missed, with an error in a change of 13% (15% among films), against a bar of 10% and 69% for predicting no change", "least_change_taken_as_resolved": "17%"}}}, "atoms_in_the_cell": {"Al": 14, "Hf": 14, "O": 67, "Zr": 9}, "density_g_per_cm3": 6.314, "youngs_modulus_gpa": 146.16, "mean_coordination": 5.703, "mean_bond_length_angstrom": 2.035, "formation_energy_ev_per_atom": -3.527, "static_dielectric_constant": 14.615, "refractive_index": 1.973, "tauc_gap_ev": 5.462, "bulk_modulus_gpa": 125.756, "shear_modulus_gpa": 55.945, "electronic_dielectric_constant": 3.79, "hse06_gap_between_levels_at_gamma_ev": 5.481, "failures": [], "structure_from_the_learned_potential": {"cubic_cell_side_angstrom": 10.782, "positions_angstrom": {"Al": [[7.147, 1.91, 4.874], [1.637, 1.067, 8.544], [8.306, 3.354, 10.048], [2.763, 6.158, 0.821], [4.178, 8.249, 5.309], [9.706, 0.6, 10.025], [4.113, 3.085, 1.46], [0.12, 4.591, 9.288], [7.416, 10.16, 3.118], [0.4, 7.429, 9.444], [0.098, 9.16, 1.046], [3.266, 0.216, 5.859], [5.192, 4.217, 4.19], [3.344, 4.114, 8.943]], "Hf": [[8.686, 5.457, 7.334], [2.518, 3.563, 6.249], [6.456, 1.088, 10.728], [7.384, 7.196, 4.151], [3.177, 0.344, 0.43], [4.486, 9.698, 8.413], [10.294, 9.659, 4.244], [3.136, 6.92, 8.432], [0.172, 9.516, 7.235], [1.864, 5.66, 3.975], [9.965, 4.076, 4.264], [10.029, 1.995, 6.755], [6.118, 2.851, 7.441], [1.527, 1.749, 3.584]], "O": [[1.279, 3.861, 3.024], [8.425, 6.27, 5.565], [7.142, 0.415, 1.661], [6.979, 8.077, 10.529], [4.06, 9.995, 1.968], [1.963, 6.567, 10.086], [1.035, 4.671, 5.559], [5.847, 6.144, 0.958], [5.95, 8.225, 5.337], [1.558, 6.368, 2.084], [0.099, 8.484, 2.68], [7.801, 5.01, 10.503], [3.09, 0.156, 9.182], [7.643, 1.512, 6.571], [10.449, 6.077, 8.473], [6.275, 5.529, 3.797], [6.411, 9.496, 8.05], [10.461, 7.583, 0.31], [3.055, 4.377, 0.907], [3.084, 7.306, 4.254], [5.152, 10.276, 10.454], [8.702, 9.376, 7.081], [9.567, 2.236, 10.709], [10.214, 0.204, 5.886], [3.546, 4.539, 4.684], [5.339, 3.571, 2.556], [1.699, 3.823, 9.501], [8.258, 6.593, 2.386], [7.742, 6.947, 8.366], [2.828, 1.917, 1.943], [9.061, 0.163, 3.204], [4.094, 2.942, 7.819], [6.511, 8.676, 2.645], [1.32, 10.559, 3.603], [3.521, 9.738, 4.648], [2.818, 5.152, 7.514], [0.086, 2.349, 4.875], [4.808, 0.148, 6.762], [9.226, 4.278, 2.294], [6.813, 4.646, 7.715], [9.474, 3.702, 8.633], [8.252, 2.685, 3.794], [2.915, 1.816, 5.14], [0.285, 8.459, 5.614], [1.557, 1.488, 10.407], [10.769, 4.773, 0.285], [6.604, 0.31, 4.425], [6.945, 2.446, 9.215], [1.934, 10.693, 7.027], [4.474, 5.338, 9.434], [5.875, 3.062, 5.346], [4.538, 7.905, 9.531], [10.156, 8.889, 9.06], [3.685, 7.511, 1.5], [1.202, 2.444, 7.378], [7.349, 2.851, 0.902], [0.139, 1.888, 2.083], [1.803, 9.625, 0.909], [3.893, 8.204, 7.035], [9.907, 10.504, 0.695], [10.592, 5.968, 3.837], [8.269, 9.044, 4.481], [1.536, 8.134, 8.214], [4.613, 2.01, 0.165], [8.013, 0.102, 9.705], [10.591, 0.671, 8.483], [9.181, 3.785, 6.119]], "Zr": [[6.343, 6.207, 9.728], [2.583, 8.931, 2.831], [7.104, 4.826, 1.84], [8.123, 8.896, 9.036], [10.216, 6.181, 1.822], [5.386, 8.478, 1.011], [7.019, 9.911, 6.144], [8.909, 1.767, 1.985], [1.158, 3.147, 0.796]]}}, "structure_relaxed_by_dft": {"cubic_cell_side_angstrom": 10.785, "positions_angstrom": {"Al": [[7.17, 1.907, 4.876], [1.639, 1.075, 8.545], [8.3, 3.347, 10.046], [2.762, 6.165, 0.826], [4.168, 8.249, 5.316], [9.72, 0.609, 10.017], [4.109, 3.086, 1.456], [0.112, 4.598, 9.298], [7.401, 10.151, 3.12], [0.41, 7.444, 9.449], [0.087, 9.176, 1.051], [3.277, 0.227, 5.864], [5.191, 4.205, 4.187], [3.337, 4.117, 8.935]], "Hf": [[8.693, 5.46, 7.33], [2.51, 3.566, 6.249], [6.454, 1.081, 10.727], [7.366, 7.191, 4.151], [3.171, 0.354, 0.425], [4.493, 9.697, 8.417], [10.285, 9.635, 4.251], [3.133, 6.922, 8.435], [0.185, 9.517, 7.236], [1.864, 5.658, 3.971], [9.982, 4.061, 4.25], [10.031, 1.986, 6.739], [6.123, 2.852, 7.435], [1.533, 1.738, 3.585]], "O": [[1.293, 3.85, 3.024], [8.419, 6.296, 5.575], [7.124, 0.392, 1.66], [6.983, 8.089, 10.532], [4.061, 10.017, 1.965], [1.965, 6.579, 10.092], [1.031, 4.67, 5.549], [5.846, 6.155, 0.953], [5.938, 8.219, 5.344], [1.556, 6.367, 2.088], [0.063, 8.467, 2.672], [7.785, 4.995, 10.517], [3.094, 0.174, 9.179], [7.67, 1.521, 6.574], [10.456, 6.088, 8.482], [6.28, 5.514, 3.801], [6.418, 9.491, 8.055], [10.465, 7.599, 0.306], [3.054, 4.386, 0.921], [3.092, 7.309, 4.248], [5.139, 10.282, 10.447], [8.719, 9.386, 7.092], [9.587, 2.247, 10.698], [10.225, 0.195, 5.867], [3.551, 4.54, 4.69], [5.345, 3.563, 2.551], [1.696, 3.829, 9.516], [8.247, 6.61, 2.388], [7.764, 6.946, 8.384], [2.822, 1.916, 1.936], [9.059, 0.116, 3.183], [4.1, 2.956, 7.807], [6.498, 8.667, 2.654], [1.303, 10.552, 3.599], [3.52, 9.744, 4.658], [2.799, 5.155, 7.516], [0.116, 2.345, 4.89], [4.817, 0.159, 6.776], [9.206, 4.298, 2.294], [6.82, 4.646, 7.711], [9.459, 3.722, 8.638], [8.293, 2.644, 3.789], [2.92, 1.816, 5.135], [0.287, 8.442, 5.621], [1.541, 1.481, 10.414], [10.765, 4.783, 0.293], [6.617, 0.309, 4.434], [6.939, 2.438, 9.209], [1.942, 10.7, 7.024], [4.467, 5.34, 9.431], [5.898, 3.062, 5.342], [4.543, 7.902, 9.541], [10.176, 8.92, 9.078], [3.684, 7.519, 1.501], [1.206, 2.445, 7.379], [7.359, 2.82, 0.892], [0.124, 1.909, 2.106], [1.794, 9.634, 0.918], [3.893, 8.209, 7.044], [9.915, 10.541, 0.705], [10.592, 5.96, 3.835], [8.258, 9.036, 4.499], [1.544, 8.15, 8.22], [4.61, 2.014, 0.163], [8.024, 0.108, 9.72], [10.596, 0.677, 8.472], [9.2, 3.794, 6.108]], "Zr": [[6.338, 6.213, 9.732], [2.597, 8.944, 2.832], [7.113, 4.824, 1.838], [8.135, 8.896, 9.043], [10.203, 6.206, 1.831], [5.386, 8.482, 1.002], [7.027, 9.901, 6.145], [8.915, 1.724, 1.968], [1.145, 3.155, 0.799]]}}, "run_times": ["melt and quench on the learned potential PET-MAD-S 1.6 (with VASP's single points, to correct its pressure), 6 runs (96 to 104 atoms): 6,389 to 7,214 s each on 4 vCPUs (AMD EPYC).", "r²SCAN+rVV10 relaxation in VASP, 6 runs (96 to 104 atoms): 218 to 773 s each on 16 vCPUs (AMD EPYC, Intel Xeon).", "r²SCAN response to a field in VASP, 4 runs (101 to 104 atoms): 828 to 1,906 s each on 16 vCPUs (AMD EPYC, Intel Xeon).", "r²SCAN+rVV10 force constants in VASP, 4 runs (101 to 104 atoms): 491 to 774 s each on 16 vCPUs (AMD EPYC).", "r²SCAN+rVV10 elastic constants in VASP, 6 runs (96 to 104 atoms): 729 to 1,468 s each on 16 vCPUs (AMD EPYC, Intel Xeon).", "HSE06 levels in VASP, 4 runs (101 to 104 atoms): 142 to 262 s each on 16 vCPUs (AMD EPYC, Intel Xeon).", "r²SCAN optical spectrum in VASP, 4 runs (101 to 104 atoms): 439 to 1,063 s each on 16 vCPUs (AMD EPYC, Intel Xeon)."]}